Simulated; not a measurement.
{"material": "amorphous Si₁₈S₅₁Se₃₁", "family": "infrared chalcogenide glasses", "design": {"base": "S", "second": "Si", "second_percent": 18, "third": "Se", "third_percent": 31, "fourth": null, "fourth_percent": 0}, "nominal_atomic_percent": {"S": 51.0, "Se": 31.0, "Si": 18.0}, "method": "A learned potential (a NEP) cooled 6 melts of about 100 atoms (starting temperature 1200 K) at 0.7 K/ps, under 0.3 GPa, and another, PET-MAD, annealed them. r²SCAN+rVV10 then relaxed each glass's atoms and volume at 0 K. The melts were cooled under a load, which was chosen to bring six trial glasses near their measured densities. So fast a quench leaves more disorder than a real glass has, and the composition may really crystallise or unmix. VASP then calculated the cells in r²SCAN+rVV10 at one k-point, without spin. A cell counts as relaxed if no force is over 0.15 eV/Å. A learned potential proposes how the ions follow a strain or a field, and directions in which it slides are pinned. That can leave one cell's modulus a fifth too high. The moduli are Voigt's averages, an upper bound. Neighbours are counted within 0.4 Å of the sum of their covalent radii but not across four-membered rings, and their means are over the atoms. The mean bond length averages each kind of bond's median. The formation energy is from the elements' crystals and molecules, whose runs had their own cutoff and k-meshes, with no correction. The electrons' responses are plain r²SCAN's. The spectrum is of independent electrons on a finer mesh, with the empty bands raised by HSE06's shift. Tauc's line is fitted where α is 100,000 to 400,000 per cm. The index is at 1550 nm, from that spectrum alone. The index leaves out the defects' absorption, below the Tauc gap or under 0.25 eV in r²SCAN. A nearly gapless cell's index can be a fifth from the others'.", "check_against_measurements": {"summary": "Against measurements on chalcogenide films and glasses, this method's mean error, and its root-mean-square error in a change, were: density 3% low and 4% (32 cases, and 1 with no value); Young's modulus 14% low and 20% (32 cases); index 7% high and 11% (18 cases); dielectric constant κ 4% high and 24% (8 cases, and 2 with no value); Tauc gap 22% low and 29% (27 cases). Over amorphous materials of all sorts, they were 1% high and 2% for 50 bond lengths, and 1% high and 13% for 53 coordination numbers. Between like materials the Tauc gap did no better than predicting no change. There were too few cases to judge dielectric constant κ. No formation energy or thermal conductivity was compared.", "properties": {"density": {"bar": "met", "least_change_taken_as_resolved": "10%"}, "Young's modulus": {"bar": "missed, with an error in a change of 20%, against a bar of 13% and 44% for predicting no change", "least_change_taken_as_resolved": "22%"}, "refractive index": {"bar": "missed, with an error in a change of 11%, against a bar of 3.5% and 22% for predicting no change", "least_change_taken_as_resolved": "13%"}, "mean bond length": {"bar": "missed, with an error in a change of 2.7% among films, against a bar of 2% and 22% for predicting no change", "least_change_taken_as_resolved": "4%"}, "mean coordination number": {"bar": "missed, with an error in a change of 13% (15% among films), against a bar of 10% and 69% for predicting no change", "least_change_taken_as_resolved": "17%"}}, "failed": {"Tauc gap, between like materials": "an error in a change of 29%, against a bar of 9% and 24% for predicting no change"}}, "remarks": ["Tauc's line is fitted to the cells' mean r²SCAN spectrum of independent electrons, raised by that much, where α is 100,000 to 400,000 cm⁻¹."], "density_g_per_cm3": {"mean": 2.624, "standard_error": 0.032, "cells": 5}, "youngs_modulus_gpa": {"mean": 9.966, "standard_error": 1.006, "cells": 5}, "refractive_index": {"mean": 2.044, "standard_error": 0.032, "cells": 3}, "static_dielectric_constant": {"mean": 5.083, "standard_error": 0.133, "cells": 3}, "mean_coordination": {"mean": 2.36, "standard_error": 0.0, "cells": 5}, "mean_bond_length_angstrom": {"mean": 2.187, "standard_error": 0.001, "cells": 5}, "formation_energy_ev_per_atom": {"mean": -0.272, "standard_error": 0.006, "cells": 5}, "reuss_lower_bound_on_youngs_modulus_gpa": 7.653, "neighbours": {"S": {"S": {"number": 0.4, "median_distance_angstrom": 2.065}, "Se": {"number": 0.502, "median_distance_angstrom": 2.211}, "Si": {"number": 1.098, "median_distance_angstrom": 2.138}}, "Se": {"S": {"number": 0.826, "median_distance_angstrom": 2.211}, "Se": {"number": 0.658, "median_distance_angstrom": 2.367}, "Si": {"number": 0.516, "median_distance_angstrom": 2.285}}, "Si": {"S": {"number": 3.111, "median_distance_angstrom": 2.138}, "Se": {"number": 0.889, "median_distance_angstrom": 2.285}}}, "spectrum": {"note": "Near and below the gap it includes the defect states that so fast a quench leaves.", "photon_energy_ev": [1.2, 1.7, 2.2, 2.7, 3.2, 3.7, 4.2, 4.7, 5.2], "epsilon_2": [0.0, 0.0, 0.0, 0.329, 1.225, 2.108, 2.924, 3.493, 3.841]}, "notes_on_the_results": {"remarks": ["Cell 4 gave no relaxation. The relaxation stalled.", "HSE06's highest filled and lowest empty levels at Γ, which may be a defect's, lie 2.40, 2.43, 2.51 eV apart in the cells. It puts the six levels on each side of the gap 0.76 eV further apart, on average, than r²SCAN does.", "The cells' own indices are 2.106, 2.001, 2.022, and those cells' mean density is 2.623 g/cm³."]}, "run_times": ["melt and quench on a learned NEP in LAMMPS, and an anneal on PET-MAD-S 1.6, 6 runs (100 atoms): 1,027 to 1,632 s each on 4 vCPUs (AMD EPYC).", "r²SCAN+rVV10 relaxation in VASP, 6 runs (100 atoms): 416 to 5,177 s each on 16 vCPUs (AMD EPYC).", "r²SCAN response to a field in VASP, 3 runs (100 atoms): 1,419 to 1,933 s each on 16 vCPUs (AMD EPYC).", "r²SCAN+rVV10 force constants in VASP, 3 runs (100 atoms): 726 to 886 s each on 16 vCPUs (AMD EPYC).", "r²SCAN+rVV10 elastic constants in VASP, 5 runs (100 atoms): 997 to 2,588 s each on 16 vCPUs (AMD EPYC).", "HSE06 levels in VASP, 3 runs (100 atoms): 143 to 538 s each on 16 vCPUs (AMD EPYC, Intel Xeon).", "r²SCAN optical spectrum in VASP, 3 runs (100 atoms): 448 to 1,352 s each on 16 vCPUs (AMD EPYC, Intel Xeon)."]}